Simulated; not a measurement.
{"formula": "Dy3NiSi2", "space_group": "Pnma", "property": "electric field gradients and quadrupole couplings", "method": {"name": "r²SCAN", "program": "our DFT code", "known_error": "In our tests on 74 crystals, none a known magnet or with a U, 83 quadrupole couplings lay typically 10% from the measured ones, but small ones can be far off, and in four salts with nearly degenerate d orbitals Fe's Mössbauer splittings were mostly 1.6 to 3 times too large."}, "notes": ["The gradients are for atoms at rest. Vzz is the tensor's principal value of largest size. A coupling is the size of eQVzz/h, for the isotope's tabulated quadrupole moment Q (Stone, IAEA, INDC(NDS)-0833, 2021). A site's number counts its element's sites in the structure's order.", "The gradient at Ni is less sure than the known error says. In our repeats of gradients over 0.3 × 10²¹ V/m² that passed our other checks, our DFT code's and VASP's sizes differed by over a quarter at 17 of 48 sites of Ni and 12 of 44 of Ir, against 4% of all others.", "The gradients are those of the magnetic state, whose order, uneven filling of the orbitals or slight distortion can give a site a gradient or an asymmetry that the structure's symmetry forbids. Where it makes a site's atoms differ, the largest is given. An NQR line leaves out the hyperfine field of that order, which would split it.", "In our tests on five metals of lanthanides with 4f in the core, each relaxed in both codes, our DFT code's and VASP's gradients at atoms other than the lanthanide and Pt differed by up to a quarter, and small ones and their asymmetries by more.", "Any hyperfine field from the 4f moments of Dy is left out.", "The remaining notes are on the crystal's structure and ground state.", "Dy is calculated as trivalent, with its 4f electrons held in the core, so their moment and levels are left out. Its PAW file is pslibrary's, regenerated with an added f projector that was set by agreement with VASP."], "caution": "Some of these results are doubtful; see the notes after them.", "structure": {"cell": {"a": 11.257, "b": 4.102, "c": 11.228}, "sites": [["Dy", "4c", 0.0595, 0.25, 0.1249], ["Dy", "4c", 0.2154, 0.25, 0.8032], ["Dy", "4c", 0.3822, 0.25, 0.0576], ["Ni", "4c", 0.1284, 0.25, 0.3651], ["Si", "4c", 0.3025, 0.25, 0.4934], ["Si", "4c", 0.4749, 0.25, 0.8136]], "relaxed_in": "r²SCAN", "starting_structure": "a calculated one from the Materials Project"}, "values": {"sites": {"Dy1": {"Vzz_1e21_V_per_m2": null}, "Dy2": {"Vzz_1e21_V_per_m2": null}, "Dy3": {"Vzz_1e21_V_per_m2": null}, "Ni": {"Vzz_1e21_V_per_m2": 7.88, "asymmetry": 0.45, "Vzz_axis": "at 86° to its shortest bond (to Si)", "isotope": "61Ni", "quadrupole_coupling_size_MHz": 30.9, "highest_NQR_line_MHz": 16.0}, "Si1": {"Vzz_1e21_V_per_m2": 1.63, "asymmetry": 0.77}, "Si2": {"Vzz_1e21_V_per_m2": -0.79, "asymmetry": 0.99}}}, "ground_state": {"method": "r²SCAN", "program": "our DFT code", "energy_above_hull_meV_per_atom": 0, "magnetic_order_without_4f_moments": "ferromagnetic", "kind_of_order_is_decided_in_this_method": false}, "notes_on_the_results": {"notes": ["In 10²¹ V/m², Vzz comes out as −6.56 (asymmetry 0.97) at Dy1, −11.5 (asymmetry 0.80) at Dy2 and +11.4 (asymmetry 0.45) at Dy3. That isn't given as a value, since the 4f electrons are frozen as a round shell, which leaves out their own gradient.", "By Löwdin's projections, Ni's d orbitals hold 8.85 electrons, and dxy + dx²−y² − (dxz + dyz)/2 − dz² is −0.03, with z along the axis of Vzz. These counts move charge from anions to cations, so they compare only between sites with like neighbours, and to about 0.03 electron. A positive imbalance makes Vzz more positive, but uneven p orbitals, which aren't counted, often outweigh it.", "At Si1 and Si2, a coarser mesh of k-points may change the gradient by up to a quarter, or by 0.04 × 10²¹ V/m² where it is small.", "Where the asymmetry is near 1, Vzz's sign and axis say little.", "The remaining notes are on the crystal's structure and ground state.", "The magnetic order is undecided, since a rougher run with opposed spins, which are slight within the atomic spheres, ended near or below parallel spins and wasn't followed up. DFT often gives a metal weak moments, outside its 4f shells, that the real one lacks, so this one's may not be real. In the real crystal, ordered 4f spins can induce such weak moments, and set their order."]}, "run_times": {"this_property": ["Our DFT code, r²SCAN single point with electric field gradients, 2 runs (24 atoms, spin-polarised): 87 s (192 k-points) and 2.5 min (352 k-points) on 16 vCPUs (AMD EPYC).", "Our DFT code, r²SCAN single point (24 atoms, 192 k-points, spin-polarised): 1.9 min on 16 vCPUs (AMD EPYC).", "Together these used 94 vCPU-minutes."]}}